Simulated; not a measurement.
{"formula": "Ba7PdBi2O2", "space_group": "I4/mmm", "property": "magnetic ground state among collinear orders", "method": {"name": "r²SCAN+rVV10", "program": "dft", "known_error": "On metals with no moment on V to Ni or in an f shell in our tests, it told rightly whether a magnet has a net moment or is an antiferromagnet in 4 of 7, gave moments to 7 of 18 that have no magnetic order, and made weak magnets' moments several times too large. Its competing phases and elements may have used any of our builds. Put on one zero, their energies agreed within 0.13 meV per atom in nine of ten, but about one magnetic run in fifty ended in another state."}, "notes": ["The moments are spins alone, and a site's is that within a sphere whose radius is about 0.4 of its atom's shortest bond.", "The values with spin–orbit coupling rest on a further run, with no atom moved and the spins started along c. All the others leave it out.", "The polarisation is averaged over about 0.1 eV."], "caution": "Some of these results are doubtful; see the notes after them.", "values": {"magnetic_order": "ferromagnetic", "kind_of_order_is_decided_in_this_method": false, "net_moment_μB_per_formula_unit": 0.78, "magnetisation_T": 0.022, "site_moments_μB": {"Pd": 0.05}, "spin_polarisation_at_fermi_level_percent": 45, "with_spin_orbit": {"net_spin_moment_μB_per_formula_unit": 0.52}, "without_it_on_the_same_k_points": {"net_spin_moment_μB_per_formula_unit": 0.54}, "list_of_orders": [{"order": "parallel spins", "energy_meV_per_magnetic_atom": 0}, {"order": "no moments", "energy_meV_per_magnetic_atom": 14.6}]}, "structure": {"cell": {"a": 5.311, "c": 28.861}, "sites": [["Ba", "2a", 0, 0, 0], ["Ba", "4e", 0, 0, 0.1981], ["Ba", "8g", 0, 0.5, 0.0912], ["Pd", "2b", 0, 0, 0.5], ["Bi", "4e", 0, 0, 0.3218], ["O", "4e", 0, 0, 0.0944]], "relaxed_in": "r²SCAN+rVV10", "starting_structure": "a calculated one from the Alexandria database"}, "ground_state": {"method": "r²SCAN+rVV10", "program": "dft", "energy_above_hull_meV_per_atom": 77}, "notes_on_the_results": {"notes": ["By their coarse meshes of k-points, the list's energies can be several meV off.", "The magnetic order is undecided, since no order with opposed spins was tried. The values are for parallel spins. DFT often gives a metal weak moments that the real one lacks, so this one's may not be real.", "This is the lowest state found from two collinear starts. The list's distances and energies, per Pd, are from rougher runs with fewer k-points, on the structure relaxed from parallel spins. With the two compared states relaxed and with the full k-points, the best other state lies 7.2 meV per Pd higher. Most of the moment lies outside the spheres of the atoms that count as magnetic, so these energies aren't couplings between those atoms' spins.", "Its states at the Fermi level have no value with spin–orbit coupling, since the ground state and the further runs with it and without it don't all have the same net moment, which may or may not be the coupling's doing."]}}